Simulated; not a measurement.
{"material": "NbAu₂ on InP(001)", "family": "metallic compounds on III–V and II–VI semiconductors", "design": {"semiconductor": "InP", "face": "(001)", "contact": "NbAu2"}, "name": "NbAu₂ on InP(001)", "semiconductor": "InP", "semiconductor_face": "(001)", "contact": "NbAu2", "contact_structure": "relaxed from COD 1510446", "contact_space_group": "P6/mmm", "spin": "none, so any magnetic order is left out", "terminating_element": null, "segregated_element": null, "method": "Periodic cells of alternating semiconductor and contact, each with two interfaces and its own orientation of the contact, which takes the strain. The learned potential PET-MAD chose each cell's endings and arrangement. Our DFT code then relaxed all but the semiconductor's middle in r²SCAN (PAW, 480 eV). A barrier joins r²SCAN's Fermi level to the bulk's HSE06 band edges through the electrostatic potential in that middle, with spin–orbit coupling in the valence edge. It and the interface energy are means of the cell's two interfaces. The interface energy is against the bulk semiconductor and the strained contact, whose strain energy is the learned potential's, at the chemical potentials given, which are in the middle of any range that is left free, and against the pure element for any added atoms. That with no reservoir has each cell at the potentials that favour it least, of those that the two crystals allow. A relaxation has settled once its forces are under 0.12 eV/Å and the next step promises under 0.03 eV, or once they are under 0.35 eV/Å and two steps have gained under 0.03 eV.", "check_against_measurements": {"summary": "This method failed its comparison with measurements on such contacts. Against 47 published barriers of cleanly laid contacts on III–V crystals, nearly all pure metals and two on an antimony-covered face, it was 0.30 eV off (root mean square), and 0.19 eV too low on average. The difference between two contacts on one crystal was 0.22 eV off, which is worse than the 0.17 eV of predicting none, though the difference between two semiconductors under one metal did beat that. These compounds, the ordered alloys and interface energies are unchecked. So these values are this method's, and aren't known to be a real contact's.", "properties": {}}, "notes": ["every interface is clean and at 0 K; the search lets the outer 3 to 4 Å of each crystal mix, which for a reactive metal can take up most or all of the contact, as that may be only 11 Å thick", "the search is short and can miss the lowest arrangement, and the barriers have no image lowering or band bending", "the k-mesh is shifted to leave out the zone's centre, so states at a band's very edge aren't sampled; a negative barrier means that the Fermi level lies in the band, and its size is rough", "VASP supplied the band edges' small steps from the k-mesh to the true extrema, and the spin–orbit shift"], "caution": "Some of these results are doubtful; see the notes after them.", "electron_barrier_eV": 0.35, "hole_barrier_eV": 0.98, "hse06_band_gap_eV": 1.34, "interface_energy_J_per_m2": 0.96, "interface_energy_with_no_reservoir_J_per_m2": 1.1, "values_are": "means over the cells", "cells_without_a_result": 0, "barrier_standard_error_eV": 0.07, "barrier_standard_error_is": "from the 0.14 eV by which such a contact's cells usually scatter", "chemical_potentials_against_the_elements_eV": {"In": -0.38, "P": -0.38, "Nb": -0.25, "Au": -0.13}, "cells": [{"contact_face": "(10-10)", "contact_strains_percent": [5.6, -3.2], "area_angstrom2": 104.6, "formula": "Au55In53Nb24P53", "electron_barrier_eV": 0.32, "hole_barrier_eV": 1.01, "interface_energy_J_per_m2": 0.92, "rough_electron_barriers_at_the_semiconductors_upper_and_lower_faces_from_the_field_in_its_middle_eV": [0.38, 0.26], "k_mesh": [4, 2, 1], "largest_force_eV_per_angstrom": 0.073, "relaxation_settled": true, "thickest_mixed_layer_angstrom": 0.3, "contact_atoms": 79, "contact_atoms_over_3.6_angstrom_from_the_semiconductors": 46, "structure_from_the_learned_potential": {"lattice_angstrom": [[4.174, 8.349, 0.0], [-8.349, 8.349, 0.0], [1.85, -3.271, 39.304]], "species": ["Au", "Au", "Au", "Au", "Au", "Au", "Au", "Au", "Nb", "Nb", "Nb", "Nb", "Nb", "Nb", "Nb", "Nb", "P", "Au", "Au", "Au", "Au", "Au", "Au", "Au", "P", "P", "P", "P", "In", "In", "In", "In", "In", "In", "P", "P", "P", "P", "P", "P", "In", "In", "In", "In", "In", "In", "P", "P", "P", "P", "P", "P", "In", "In", "In", "In", "In", "In", "P", "P", "P", "P", "P", "P", "In", "In", "In", "In", "In", "In", "P", "P", "P", "P", "P", "P", "In", "In", "In", "In", "In", "In", "P", "P", "P", "P", "P", "P", "In", "In", "In", "In", "In", "In", "P", "P", "P", "P", "P", "P", "In", "In", "In", "In", "In", "In", "P", "P", "P", "P", "P", "P", "In", "In", "In", "In", "In", "In", "P", "P", "P", "P", "P", "P", "Au", "In", "In", "In", "In", "In", "Au", "Au", "Au", "Au", "Au", "Au", "Au", "Au", "Au", "Au", "Au", "Au", "Au", "Au", "Au", "Nb", "Nb", "Nb", "Nb", "Nb", "Nb", "Nb", "Nb", "Au", "Au", "Au", "Au", "Au", "Au", "Au", "Au", "Au", "Au", "Au", "Au", "Au", "Au", "Au", "Au", "Nb", "Nb", "Nb", "Nb", "Nb", "Nb", "Nb", "Nb", "Au", "Au", "Au", "Au", "Au", "Au", "Au", "Au"], "cartesian_positions_angstrom": [[-2.529, 11.166, -15.353], [2.75, 9.055, -15.305], [-7.154, 8.062, -15.28], [-5.108, 12.207, -15.298], [0.103, 10.127, -15.221], [0.666, 4.952, -15.163], [-4.552, 6.988, -15.14], [-1.914, 5.989, -15.027], [0.566, 7.615, -14.089], [-0.298, 12.631, -14.023], [3.032, 6.449, -14.005], [-2.744, 13.824, -13.956], [-2.166, 8.611, -13.933], [-1.756, 3.219, -13.864], [-4.845, 9.613, -13.903], [0.94, 2.384, -13.826], [-2.634, 5.216, -12.738], [-2.397, 11.368, -12.64], [2.768, 8.931, -12.579], [-7.01, 8.191, -12.588], [-5.117, 12.156, -12.581], [0.676, 5.217, -12.456], [0.135, 10.103, -12.388], [-4.517, 6.802, -12.378], [-0.668, 7.66, -12.056], [-3.566, 9.154, -11.874], [-0.328, 2.929, -11.76], [-4.107, 14.429, -11.783], [-6.211, 10.308, -10.801], [-2.233, 6.37, -10.335], [2.023, 6.176, -10.328], [-6.056, 6.205, -10.28], [1.726, 10.542, -10.253], [-1.653, 10.348, -10.192], [-6.266, 8.414, -8.964], [2.079, 8.334, -8.932], [-6.245, 12.346, -8.974], [-2.141, 4.268, -8.817], [-2.069, 12.485, -8.818], [-2.073, 8.337, -8.698], [0.011, 0.009, -7.449], [0.039, 4.121, -7.445], [0.059, 8.283, -7.32], [-0.016, 12.568, -7.294], [-4.245, 8.424, -7.376], [-4.224, 12.521, -7.417], [-0.006, 2.067, -5.927], [0.018, 6.182, -5.905], [0.01, 10.422, -5.904], [-4.187, 6.328, -5.891], [-4.18, 10.474, -5.89], [-4.174, 14.62, -5.948], [-6.262, 6.262, -4.428], [-6.262, 10.436, -4.428], [2.087, 6.262, -4.428], [-2.087, 2.087, -4.428], [-2.087, 6.262, -4.428], [-2.087, 10.436, -4.428], [-6.262, 8.349, -2.952], [2.087, 4.174, -2.952], [2.087, 8.349, -2.952], [-2.087, 4.174, -2.952], [-2.087, 8.349, -2.952], [-2.087, 12.524, -2.952], [0.0, 12.524, -1.476], [-4.174, 8.349, -1.476], [-4.174, 12.524, -1.476], [0.0, 0.0, -1.476], [0.0, 4.174, -1.476], [0.0, 8.349, -1.476], [-4.174, 6.262, 0.0], [-4.174, 10.436, 0.0], [-4.174, 14.611, 0.0], [0.0, 2.087, 0.0], [0.0, 6.262, 0.0], [0.0, 10.436, 0.0], [-2.087, 2.087, 1.476], [-2.087, 6.262, 1.476], [-2.087, 10.436, 1.476], [-2.087, 14.611, 1.476], [-6.262, 10.436, 1.476], [2.087, 6.262, 1.476], [-2.087, 4.174, 2.952], [-2.087, 8.349, 2.952], [-2.087, 12.524, 2.952], [-6.262, 8.349, 2.952], [2.087, 4.174, 2.952], [2.087, 8.349, 2.952], [0.0, 0.0, 4.428], [0.0, 4.174, 4.428], [0.0, 8.349, 4.428], [-4.174, 4.174, 4.428], [-4.174, 8.349, 4.428], [-4.174, 12.524, 4.428], [-0.019, 2.091, 5.9], [-0.009, 6.258, 5.908], [-0.005, 10.437, 5.912], [-4.157, 6.259, 5.908], [-4.166, 10.437, 5.904], [-4.161, 14.606, 5.896], [-2.077, 14.594, 7.372], [-6.271, 10.444, 7.352], [2.095, 6.26, 7.356], [-2.096, 2.12, 7.397], [-2.085, 6.264, 7.408], [-2.088, 10.421, 7.398], [-6.266, 8.355, 8.81], [2.097, 8.347, 8.822], [-6.265, 12.522, 8.837], [-2.065, 12.514, 8.872], [-2.091, 8.345, 8.898], [-2.092, 4.189, 8.914], [-8.34, 8.355, 10.286], [-4.18, 12.502, 10.301], [0.047, 8.344, 10.328], [0.031, 4.247, 10.361], [-4.226, 8.305, 10.334], [-4.184, 4.206, 10.414], [0.061, 2.096, 11.758], [-4.228, 14.605, 11.752], [0.097, 10.423, 11.864], [-4.106, 10.421, 11.831], [-0.079, 6.304, 11.908], [-4.301, 6.284, 11.914], [-2.214, 6.651, 12.978], [2.069, 6.615, 13.235], [-2.001, 9.712, 13.168], [-6.228, 10.14, 13.253], [-1.956, 2.381, 13.355], [-2.243, 14.253, 13.35], [-0.644, 4.65, 14.366], [-3.38, 11.927, 14.475], [-6.187, 12.552, 14.64], [2.973, 8.587, 14.956], [-4.154, 7.137, 15.0], [-6.833, 8.105, 14.982], [0.268, 9.473, 15.143], [-1.268, 7.1, 15.57], [-2.764, 3.652, 15.955], [-1.23, 13.099, 15.954], [-4.019, 14.23, 16.028], [0.05, 2.519, 16.047], [-2.627, 9.486, 15.787], [-5.363, 10.195, 16.002], [1.448, 6.569, 16.03], [-3.419, 11.679, 17.433], [-5.605, 7.344, 17.459], [-0.485, 5.09, 17.414], [-6.124, 12.566, 17.482], [-3.094, 6.183, 17.437], [1.817, 9.486, 17.491], [-0.758, 10.653, 17.481], [-8.178, 8.407, 17.552], [-5.832, 9.917, 18.684], [-3.748, 14.192, 18.756], [1.993, 6.873, 18.693], [-0.08, 2.629, 18.787], [-0.617, 7.863, 18.341], [-2.7, 3.684, 18.779], [-3.201, 8.93, 18.455], [-1.154, 13.135, 18.753], [-4.811, 12.047, 19.988], [-6.871, 7.901, 20.145], [2.995, 8.917, 20.138], [0.958, 4.774, 20.048], [0.337, 9.864, 20.001], [-1.603, 5.872, 19.992], [-2.232, 10.975, 20.01], [-4.21, 6.92, 19.991], [-5.082, 14.667, 21.41], [-7.137, 10.5, 21.44], [-1.393, 3.199, 21.43], [0.681, 7.342, 21.391], [-4.01, 4.241, 21.384], [-1.941, 8.408, 21.339], [-2.446, 13.639, 21.396], [-4.526, 9.467, 21.368], [-4.776, 12.032, 22.65], [-6.854, 7.929, 22.828], [3.081, 8.988, 22.818], [0.915, 4.727, 22.74], [0.475, 10.013, 22.687], [-1.729, 5.764, 22.701], [-2.144, 11.021, 22.704], [-4.294, 6.858, 22.666]]}, "structure_relaxed_in_r2scan": {"lattice_angstrom": [[4.174, 8.349, 0.0], [-8.349, 8.349, 0.0], [1.842, -3.283, 39.3]], "species": ["Au", "Au", "Au", "Au", "Au", "Au", "Au", "Au", "Nb", "Nb", "Nb", "Nb", "Nb", "Nb", "Nb", "Nb", "P", "Au", "Au", "Au", "Au", "Au", "Au", "Au", "P", "P", "P", "P", "In", "In", "In", "In", "In", "In", "P", "P", "P", "P", "P", "P", "In", "In", "In", "In", "In", "In", "P", "P", "P", "P", "P", "P", "In", "In", "In", "In", "In", "In", "P", "P", "P", "P", "P", "P", "In", "In", "In", "In", "In", "In", "P", "P", "P", "P", "P", "P", "In", "In", "In", "In", "In", "In", "P", "P", "P", "P", "P", "P", "In", "In", "In", "In", "In", "In", "P", "P", "P", "P", "P", "P", "In", "In", "In", "In", "In", "In", "P", "P", "P", "P", "P", "P", "In", "In", "In", "In", "In", "In", "P", "P", "P", "P", "P", "P", "Au", "In", "In", "In", "In", "In", "Au", "Au", "Au", "Au", "Au", "Au", "Au", "Au", "Au", "Au", "Au", "Au", "Au", "Au", "Au", "Nb", "Nb", "Nb", "Nb", "Nb", "Nb", "Nb", "Nb", "Au", "Au", "Au", "Au", "Au", "Au", "Au", "Au", "Au", "Au", "Au", "Au", "Au", "Au", "Au", "Au", "Nb", "Nb", "Nb", "Nb", "Nb", "Nb", "Nb", "Nb", "Au", "Au", "Au", "Au", "Au", "Au", "Au", "Au"], "cartesian_positions_angstrom": [[-2.543, 11.161, -15.363], [2.762, 9.057, -15.307], [-7.158, 8.056, -15.293], [-5.113, 12.218, -15.316], [0.103, 10.098, -15.233], [0.663, 4.937, -15.208], [-4.566, 6.994, -15.184], [-1.935, 5.962, -15.018], [0.544, 7.588, -14.028], [-0.29, 12.618, -13.976], [3.076, 6.479, -13.964], [-2.774, 13.797, -13.959], [-2.205, 8.601, -14.034], [-1.735, 3.216, -13.905], [-4.802, 9.604, -13.92], [0.927, 2.372, -13.865], [-2.612, 5.257, -12.717], [-2.413, 11.291, -12.651], [2.748, 8.993, -12.589], [-7.052, 8.168, -12.592], [-5.078, 12.146, -12.6], [0.74, 5.203, -12.501], [0.138, 10.164, -12.415], [-4.614, 6.73, -12.423], [-0.72, 7.817, -12.052], [-3.556, 9.028, -11.915], [-0.315, 2.986, -11.811], [-4.069, 14.348, -11.787], [-6.224, 10.327, -10.832], [-2.136, 6.383, -10.342], [2.05, 6.21, -10.381], [-6.087, 6.225, -10.247], [1.792, 10.512, -10.284], [-1.662, 10.38, -10.196], [-6.257, 8.439, -8.951], [2.077, 8.328, -8.908], [-6.249, 12.373, -8.989], [-2.133, 4.259, -8.85], [-2.067, 12.498, -8.796], [-2.081, 8.354, -8.699], [0.019, 0.008, -7.434], [0.051, 4.12, -7.452], [0.052, 8.283, -7.312], [0.0, 12.57, -7.304], [-4.244, 8.427, -7.359], [-4.242, 12.526, -7.415], [-0.009, 2.072, -5.921], [0.014, 6.182, -5.9], [0.012, 10.428, -5.903], [-4.184, 6.322, -5.887], [-4.18, 10.482, -5.881], [-4.175, 14.62, -5.937], [-6.262, 6.262, -4.428], [-6.262, 10.436, -4.428], [2.087, 6.262, -4.428], [-2.087, 2.087, -4.428], [-2.087, 6.262, -4.428], [-2.087, 10.436, -4.428], [-6.262, 8.349, -2.952], [2.087, 4.174, -2.952], [2.087, 8.349, -2.952], [-2.087, 4.174, -2.952], [-2.087, 8.349, -2.952], [-2.087, 12.524, -2.952], [0.0, 12.524, -1.476], [-4.174, 8.349, -1.476], [-4.174, 12.524, -1.476], [0.0, 0.0, -1.476], [0.0, 4.174, -1.476], [0.0, 8.349, -1.476], [-4.174, 6.262, 0.0], [-4.174, 10.436, 0.0], [-4.174, 14.611, 0.0], [0.0, 2.087, 0.0], [0.0, 6.262, 0.0], [0.0, 10.436, 0.0], [-2.087, 2.087, 1.476], [-2.087, 6.262, 1.476], [-2.087, 10.436, 1.476], [-2.087, 14.611, 1.476], [-6.262, 10.436, 1.476], [2.087, 6.262, 1.476], [-2.087, 4.174, 2.952], [-2.087, 8.349, 2.952], [-2.087, 12.524, 2.952], [-6.262, 8.349, 2.952], [2.087, 4.174, 2.952], [2.087, 8.349, 2.952], [0.0, 0.0, 4.428], [0.0, 4.174, 4.428], [0.0, 8.349, 4.428], [-4.174, 4.174, 4.428], [-4.174, 8.349, 4.428], [-4.174, 12.524, 4.428], [-0.02, 2.089, 5.902], [-0.008, 6.262, 5.907], [-0.004, 10.436, 5.912], [-4.157, 6.263, 5.906], [-4.162, 10.437, 5.907], [-4.155, 14.612, 5.897], [-2.068, 14.598, 7.38], [-6.269, 10.446, 7.351], [2.099, 6.27, 7.353], [-2.099, 2.114, 7.405], [-2.084, 6.269, 7.415], [-2.082, 10.422, 7.41], [-6.254, 8.362, 8.822], [2.085, 8.344, 8.843], [-6.255, 12.534, 8.817], [-2.057, 12.522, 8.873], [-2.085, 8.348, 8.919], [-2.095, 4.19, 8.907], [-8.336, 8.35, 10.292], [-4.178, 12.509, 10.295], [0.041, 8.352, 10.378], [0.04, 4.263, 10.332], [-4.22, 8.312, 10.365], [-4.178, 4.204, 10.424], [0.074, 2.123, 11.717], [-4.215, 14.598, 11.748], [0.101, 10.439, 11.902], [-4.088, 10.452, 11.847], [-0.074, 6.276, 11.935], [-4.279, 6.279, 11.93], [-2.197, 6.666, 13.045], [2.089, 6.712, 13.237], [-1.993, 9.668, 13.223], [-6.231, 10.134, 13.233], [-1.898, 2.46, 13.356], [-2.234, 14.19, 13.361], [-0.634, 4.755, 14.449], [-3.382, 11.9, 14.52], [-6.182, 12.591, 14.609], [2.989, 8.66, 14.92], [-4.157, 7.113, 14.964], [-6.851, 8.08, 14.91], [0.283, 9.555, 15.09], [-1.155, 7.241, 15.669], [-2.742, 3.644, 15.951], [-1.21, 13.117, 15.933], [-3.946, 14.239, 16.044], [0.019, 2.544, 16.057], [-2.787, 9.422, 15.805], [-5.488, 10.211, 15.962], [1.569, 6.594, 16.025], [-3.442, 11.65, 17.413], [-5.665, 7.334, 17.412], [-0.466, 5.11, 17.398], [-6.135, 12.57, 17.42], [-3.112, 6.15, 17.39], [1.841, 9.456, 17.459], [-0.788, 10.644, 17.432], [-8.198, 8.393, 17.534], [-5.83, 9.919, 18.651], [-3.773, 14.174, 18.757], [1.96, 6.866, 18.703], [-0.097, 2.62, 18.779], [-0.63, 7.875, 18.393], [-2.721, 3.673, 18.741], [-3.222, 8.907, 18.478], [-1.158, 13.116, 18.719], [-4.829, 12.035, 19.993], [-6.862, 7.896, 20.104], [3.004, 8.897, 20.126], [0.942, 4.754, 20.037], [0.352, 9.873, 19.992], [-1.622, 5.841, 19.966], [-2.234, 10.97, 19.996], [-4.228, 6.886, 19.977], [-5.074, 14.654, 21.414], [-7.167, 10.478, 21.434], [-1.405, 3.165, 21.423], [0.7, 7.33, 21.393], [-4.042, 4.225, 21.348], [-1.953, 8.396, 21.315], [-2.434, 13.625, 21.364], [-4.533, 9.443, 21.343], [-4.766, 12.019, 22.655], [-6.889, 7.91, 22.782], [3.033, 8.96, 22.803], [0.927, 4.686, 22.718], [0.448, 9.988, 22.687], [-1.726, 5.753, 22.659], [-2.151, 11.008, 22.684], [-4.309, 6.848, 22.654]]}}, {"contact_face": "(10-11)", "contact_strains_percent": [0.1, -4.4], "area_angstrom2": 87.1, "formula": "Au46In41Nb22P43", "electron_barrier_eV": 0.31, "hole_barrier_eV": 1.02, "interface_energy_J_per_m2": 0.92, "k_mesh": [4, 4, 1], "largest_force_eV_per_angstrom": 0.103, "relaxation_settled": true, "thickest_mixed_layer_angstrom": 1.4, "contact_atoms": 68, "contact_atoms_over_3.6_angstrom_from_the_semiconductors": 41, "structure_from_the_learned_potential": {"lattice_angstrom": [[4.174, 8.349, 0.0], [-8.349, 4.174, 0.0], [-1.817, 0.438, 38.352]], "species": ["Au", "Au", "Au", "Au", "Nb", "Nb", "Nb", "Nb", "Au", "Au", "Au", "Au", "Au", "Au", "P", "Nb", "Nb", "Au", "In", "Au", "Au", "Au", "P", "P", "P", "P", "In", "In", "In", "In", "In", "P", "P", "P", "P", "P", "In", "In", "In", "In", "In", "P", "P", "P", "P", "P", "In", "In", "In", "In", "In", "P", "P", "P", "P", "P", "In", "In", "In", "In", "In", "P", "P", "P", "P", "P", "In", "In", "In", "In", "In", "P", "P", "P", "P", "P", "In", "In", "In", "In", "In", "P", "P", "P", "P", "P", "In", "In", "In", "In", "In", "P", "P", "P", "P", "P", "In", "In", "In", "In", "In", "P", "P", "P", "Au", "Au", "Au", "Au", "Au", "Nb", "Nb", "Nb", "Au", "Nb", "Au", "Au", "Au", "Au", "Au", "Au", "Nb", "Nb", "Nb", "Nb", "Au", "Au", "Au", "Au", "Au", "Au", "Au", "Au", "Nb", "Nb", "Nb", "Nb", "Au", "Au", "Au", "Au", "Au", "Au", "Au", "Au", "Nb", "Nb", "Nb", "Nb", "Au", "Au", "Au", "Au"], "cartesian_positions_angstrom": [[1.478, 7.758, -15.986], [-3.826, 7.532, -15.996], [-5.754, 3.684, -15.896], [-0.596, 3.405, -15.955], [-3.08, 4.86, -15.895], [2.079, 4.866, -15.848], [-1.172, 8.883, -15.718], [-0.166, 0.609, -15.721], [-3.653, 10.247, -15.461], [-0.494, 6.044, -15.445], [-2.912, 2.124, -15.193], [-6.219, 6.346, -15.078], [-2.344, 6.77, -13.665], [2.728, 6.773, -13.642], [-1.547, 0.869, -13.6], [0.238, 8.369, -13.403], [-4.724, 8.253, -13.446], [0.874, 4.425, -13.311], [-6.58, 4.165, -13.225], [-3.716, 4.069, -13.244], [-2.2, 9.63, -13.139], [0.043, 1.89, -12.174], [-4.191, 6.202, -12.023], [0.008, 6.291, -11.956], [0.038, 10.355, -11.86], [-4.324, 9.944, -11.729], [-2.114, 6.261, -10.426], [-6.364, 6.35, -10.421], [-1.974, 2.125, -10.394], [1.944, 6.299, -10.237], [-2.017, 10.417, -10.254], [-6.254, 4.229, -8.91], [-2.082, 4.198, -8.893], [-2.096, 8.3, -8.851], [2.108, 8.41, -8.844], [-6.273, 8.342, -8.819], [0.005, 8.353, -7.374], [-4.172, 4.176, -7.415], [-4.177, 8.339, -7.365], [0.029, 0.001, -7.386], [-0.027, 4.167, -7.37], [-4.176, 2.097, -5.917], [-4.174, 6.244, -5.91], [-4.168, 10.437, -5.911], [-0.002, 2.08, -5.903], [0.002, 6.26, -5.908], [2.087, 6.262, -4.428], [-2.087, 2.087, -4.428], [-2.087, 6.262, -4.428], [-2.087, 10.436, -4.428], [-6.262, 6.262, -4.428], [2.087, 8.349, -2.952], [-2.087, 4.174, -2.952], [-2.087, 8.349, -2.952], [-6.262, 4.174, -2.952], [2.087, 4.174, -2.952], [-4.174, 8.349, -1.476], [0.0, 0.0, -1.476], [0.0, 4.174, -1.476], [0.0, 8.349, -1.476], [-4.174, 4.174, -1.476], [-4.174, 10.436, 0.0], [0.0, 2.087, 0.0], [0.0, 6.262, 0.0], [-4.174, 2.087, 0.0], [-4.174, 6.262, 0.0], [-2.087, 6.262, 1.476], [-2.087, 10.436, 1.476], [-6.262, 6.262, 1.476], [2.087, 6.262, 1.476], [-2.087, 2.087, 1.476], [-2.087, 8.349, 2.952], [-6.262, 4.174, 2.952], [2.087, 4.174, 2.952], [2.087, 8.349, 2.952], [-2.087, 4.174, 2.952], [0.0, 4.174, 4.428], [0.0, 8.349, 4.428], [-4.174, 4.174, 4.428], [-4.174, 8.349, 4.428], [0.0, 0.0, 4.428], [0.001, 6.27, 5.9], [-4.166, 2.078, 5.91], [-4.162, 6.258, 5.921], [-4.177, 10.44, 5.906], [-0.016, 2.081, 5.924], [-6.262, 6.232, 7.378], [2.081, 6.374, 7.36], [-2.102, 2.069, 7.414], [-2.066, 6.212, 7.389], [-2.087, 10.437, 7.365], [2.0, 4.248, 8.743], [-1.97, 8.325, 8.83], [-6.277, 4.138, 8.872], [-2.152, 4.145, 8.907], [2.134, 8.369, 8.981], [-4.176, 8.345, 10.025], [-0.014, 3.953, 10.315], [-4.234, 3.994, 10.438], [0.034, 8.504, 10.469], [0.056, 0.188, 10.506], [-4.995, 6.414, 11.55], [-0.593, 6.081, 11.744], [-3.789, 10.157, 11.821], [0.855, 2.232, 12.23], [-4.069, 2.08, 12.367], [-2.673, 6.571, 12.908], [2.565, 6.691, 13.023], [-1.415, 1.027, 13.316], [-4.99, 8.093, 13.35], [-3.168, 12.01, 13.399], [0.091, 7.777, 13.431], [-4.652, 4.574, 13.394], [-1.851, 3.751, 13.36], [0.683, 4.813, 13.516], [-2.291, 9.266, 13.552], [-6.391, 5.987, 14.919], [-3.268, 1.779, 15.138], [-1.148, 5.949, 15.24], [-4.254, 10.142, 15.338], [-0.629, 3.077, 15.543], [-5.858, 3.087, 15.592], [-3.729, 7.287, 15.593], [1.488, 7.23, 15.678], [-0.069, 0.27, 15.89], [-3.236, 4.381, 15.84], [2.005, 4.332, 15.902], [-1.118, 8.56, 15.949], [-5.12, 5.325, 17.464], [-2.953, 9.453, 17.676], [0.173, 5.293, 17.602], [-1.958, 1.115, 17.576], [-2.444, 6.572, 17.919], [-4.514, 2.44, 17.916], [2.792, 6.597, 17.968], [0.677, 2.413, 17.965], [-5.04, 7.877, 18.245], [-7.09, 3.711, 18.28], [0.174, 7.888, 18.291], [-1.898, 3.712, 18.223], [-3.743, 4.634, 19.904], [-1.638, 8.831, 20.01], [1.498, 4.652, 19.956], [-0.594, 0.452, 19.965], [-1.114, 5.936, 20.275], [-3.203, 1.775, 20.321], [-4.238, 10.112, 20.311], [-6.331, 5.936, 20.251], [-3.718, 7.243, 20.593], [-5.812, 3.079, 20.681], [1.497, 7.259, 20.637], [-0.561, 3.052, 20.601]]}, "structure_relaxed_in_r2scan": {"lattice_angstrom": [[4.174, 8.349, 0.0], [-8.349, 4.174, 0.0], [-1.904, 0.405, 38.315]], "species": ["Au", "Au", "Au", "Au", "Nb", "Nb", "Nb", "Nb", "Au", "Au", "Au", "Au", "Au", "Au", "P", "Nb", "Nb", "Au", "In", "Au", "Au", "Au", "P", "P", "P", "P", "In", "In", "In", "In", "In", "P", "P", "P", "P", "P", "In", "In", "In", "In", "In", "P", "P", "P", "P", "P", "In", "In", "In", "In", "In", "P", "P", "P", "P", "P", "In", "In", "In", "In", "In", "P", "P", "P", "P", "P", "In", "In", "In", "In", "In", "P", "P", "P", "P", "P", "In", "In", "In", "In", "In", "P", "P", "P", "P", "P", "In", "In", "In", "In", "In", "P", "P", "P", "P", "P", "In", "In", "In", "In", "In", "P", "P", "P", "Au", "Au", "Au", "Au", "Au", "Nb", "Nb", "Nb", "Au", "Nb", "Au", "Au", "Au", "Au", "Au", "Au", "Nb", "Nb", "Nb", "Nb", "Au", "Au", "Au", "Au", "Au", "Au", "Au", "Au", "Nb", "Nb", "Nb", "Nb", "Au", "Au", "Au", "Au", "Au", "Au", "Au", "Au", "Nb", "Nb", "Nb", "Nb", "Au", "Au", "Au", "Au"], "cartesian_positions_angstrom": [[1.529, 7.754, -15.985], [-3.714, 7.624, -16.015], [-5.721, 3.571, -15.937], [-0.548, 3.443, -15.957], [-3.119, 4.912, -15.936], [2.097, 4.815, -15.786], [-1.135, 8.916, -15.685], [-0.086, 0.673, -15.718], [-3.634, 10.282, -15.384], [-0.458, 6.056, -15.394], [-2.857, 2.127, -15.209], [-5.954, 6.228, -15.25], [-2.264, 6.949, -13.62], [2.716, 6.81, -13.605], [-1.538, 0.881, -13.61], [0.259, 8.38, -13.348], [-4.787, 8.251, -13.472], [0.834, 4.491, -13.273], [-6.548, 4.276, -13.258], [-3.771, 3.98, -13.354], [-2.217, 9.752, -13.046], [0.053, 1.952, -12.223], [-4.138, 6.104, -12.164], [-0.054, 6.334, -11.898], [0.003, 10.34, -11.822], [-4.402, 9.917, -11.723], [-2.172, 6.235, -10.416], [-6.308, 6.322, -10.487], [-1.945, 2.132, -10.42], [1.911, 6.282, -10.2], [-2.067, 10.417, -10.228], [-6.258, 4.235, -8.903], [-2.095, 4.182, -8.878], [-2.134, 8.29, -8.854], [2.097, 8.419, -8.849], [-6.289, 8.301, -8.826], [-0.011, 8.349, -7.392], [-4.182, 4.16, -7.402], [-4.203, 8.334, -7.36], [0.014, 0.001, -7.39], [-0.029, 4.155, -7.369], [-4.181, 2.083, -5.91], [-4.177, 6.24, -5.902], [-4.172, 10.437, -5.908], [-0.005, 2.075, -5.894], [0.0, 6.259, -5.91], [2.087, 6.262, -4.428], [-2.087, 2.087, -4.428], [-2.087, 6.262, -4.428], [-2.087, 10.436, -4.428], [-6.262, 6.262, -4.428], [2.087, 8.349, -2.952], [-2.087, 4.174, -2.952], [-2.087, 8.349, -2.952], [-6.262, 4.174, -2.952], [2.087, 4.174, -2.952], [-4.174, 8.349, -1.476], [0.0, 0.0, -1.476], [0.0, 4.174, -1.476], [0.0, 8.349, -1.476], [-4.174, 4.174, -1.476], [-4.174, 10.436, 0.0], [0.0, 2.087, 0.0], [0.0, 6.262, 0.0], [-4.174, 2.087, 0.0], [-4.174, 6.262, 0.0], [-2.087, 6.262, 1.476], [-2.087, 10.436, 1.476], [-6.262, 6.262, 1.476], [2.087, 6.262, 1.476], [-2.087, 2.087, 1.476], [-2.087, 8.349, 2.952], [-6.262, 4.174, 2.952], [2.087, 4.174, 2.952], [2.087, 8.349, 2.952], [-2.087, 4.174, 2.952], [0.0, 4.174, 4.428], [0.0, 8.349, 4.428], [-4.174, 4.174, 4.428], [-4.174, 8.349, 4.428], [0.0, 0.0, 4.428], [0.006, 6.27, 5.902], [-4.19, 2.082, 5.911], [-4.168, 6.262, 5.91], [-4.202, 10.44, 5.902], [-0.019, 2.086, 5.919], [-6.259, 6.236, 7.384], [2.074, 6.362, 7.402], [-2.113, 2.077, 7.409], [-2.069, 6.219, 7.381], [-2.125, 10.445, 7.374], [2.008, 4.228, 8.784], [-1.999, 8.326, 8.824], [-6.332, 4.154, 8.882], [-2.177, 4.157, 8.898], [2.123, 8.395, 8.989], [-4.174, 8.327, 10.101], [-0.048, 3.968, 10.32], [-4.275, 3.966, 10.425], [0.004, 8.599, 10.454], [0.013, 0.277, 10.557], [-5.11, 6.359, 11.555], [-0.454, 6.158, 11.681], [-3.67, 10.25, 11.723], [0.755, 2.303, 12.336], [-4.06, 2.133, 12.414], [-2.54, 6.571, 12.842], [2.658, 6.605, 12.913], [-1.429, 0.908, 13.344], [-4.933, 7.996, 13.346], [-3.05, 11.991, 13.423], [0.18, 7.781, 13.441], [-4.548, 4.714, 13.394], [-1.795, 3.682, 13.384], [0.716, 4.864, 13.527], [-2.284, 9.255, 13.52], [-6.388, 5.973, 14.954], [-3.257, 1.788, 15.11], [-1.133, 5.934, 15.238], [-4.234, 10.126, 15.292], [-0.57, 3.044, 15.527], [-5.799, 3.055, 15.593], [-3.694, 7.256, 15.582], [1.528, 7.212, 15.636], [-0.04, 0.229, 15.898], [-3.208, 4.372, 15.833], [2.038, 4.334, 15.895], [-1.094, 8.544, 15.929], [-5.116, 5.322, 17.429], [-2.952, 9.454, 17.62], [0.186, 5.297, 17.566], [-1.962, 1.122, 17.511], [-2.402, 6.567, 17.988], [-4.495, 2.423, 17.914], [2.824, 6.584, 18.01], [0.694, 2.402, 17.933], [-5.033, 7.872, 18.244], [-7.077, 3.704, 18.288], [0.197, 7.886, 18.29], [-1.887, 3.713, 18.201], [-3.768, 4.639, 19.837], [-1.66, 8.822, 19.971], [1.466, 4.65, 19.928], [-0.632, 0.462, 19.91], [-1.151, 5.938, 20.216], [-3.217, 1.772, 20.296], [-4.284, 10.117, 20.229], [-6.371, 5.928, 20.198], [-3.72, 7.224, 20.579], [-5.79, 3.058, 20.645], [1.497, 7.246, 20.64], [-0.594, 3.054, 20.562]]}}, {"contact_face": "(11-20)", "contact_strains_percent": [3.4, 1.5], "area_angstrom2": 69.7, "formula": "Au35In32Nb17P37", "electron_barrier_eV": 0.52, "hole_barrier_eV": 0.82, "interface_energy_J_per_m2": 1.04, "rough_electron_barriers_at_the_semiconductors_upper_and_lower_faces_from_the_field_in_its_middle_eV": [0.36, 0.67], "k_mesh": [4, 4, 1], "largest_force_eV_per_angstrom": 0.118, "relaxation_settled": true, "thickest_mixed_layer_angstrom": 1.7, "contact_atoms": 52, "contact_atoms_over_3.6_angstrom_from_the_semiconductors": 27, "structure_from_the_learned_potential": {"lattice_angstrom": [[8.349, 0.0, 0.0], [0.0, 8.349, 0.0], [3.458, -1.952, 38.512]], "species": ["Nb", "Nb", "Nb", "Au", "Au", "Au", "Au", "Au", "Au", "P", "Au", "Au", "Nb", "Au", "Nb", "P", "Nb", "Au", "Au", "P", "P", "In", "In", "In", "In", "P", "P", "P", "P", "In", "In", "In", "In", "P", "P", "P", "P", "In", "In", "In", "In", "P", "P", "P", "P", "In", "In", "In", "In", "P", "P", "P", "P", "In", "In", "In", "In", "P", "P", "P", "P", "In", "In", "In", "In", "P", "P", "P", "P", "In", "In", "In", "In", "P", "P", "P", "P", "In", "In", "In", "In", "P", "P", "P", "P", "Nb", "Nb", "P", "Au", "Au", "Au", "Au", "Au", "Au", "Au", "Au", "Au", "Nb", "Nb", "Au", "Nb", "Au", "Au", "Nb", "Nb", "Nb", "Au", "Au", "Au", "Au", "Au", "Au", "Nb", "Nb", "Nb", "Au", "Au", "Au", "Au", "Au", "Au"], "cartesian_positions_angstrom": [[1.912, 1.483, -15.638], [1.946, 7.049, -15.66], [1.958, 4.282, -15.631], [4.441, 2.9, -15.567], [4.504, 5.72, -15.583], [7.749, 5.624, -15.552], [7.655, 2.775, -15.462], [4.59, 0.136, -15.359], [7.654, 8.416, -15.329], [6.163, 4.418, -13.866], [2.562, 2.901, -13.262], [2.369, 8.394, -13.246], [6.741, 6.803, -13.28], [1.416, 5.669, -13.173], [5.6, 2.013, -13.164], [4.741, 8.038, -12.688], [4.186, 5.444, -12.697], [8.13, 3.442, -12.596], [8.223, 0.826, -12.073], [0.006, 6.842, -11.475], [4.245, 3.206, -11.461], [1.949, 2.138, -10.45], [5.928, 6.16, -10.368], [2.483, 6.222, -10.361], [6.412, 2.078, -10.293], [2.159, 0.024, -8.931], [6.206, 8.292, -8.87], [2.008, 4.177, -8.848], [6.316, 4.158, -8.797], [4.144, 4.139, -7.421], [4.164, 8.379, -7.35], [0.008, 4.192, -7.3], [0.025, 8.322, -7.475], [4.17, 6.245, -5.923], [4.173, 2.1, -5.882], [0.006, 6.302, -5.892], [0.004, 2.043, -5.917], [6.262, 2.087, -4.428], [6.262, 6.262, -4.428], [2.087, 2.087, -4.428], [2.087, 6.262, -4.428], [6.262, 4.174, -2.952], [6.262, 0.0, -2.952], [2.087, 4.174, -2.952], [2.087, 0.0, -2.952], [0.0, 8.349, -1.476], [0.0, 4.174, -1.476], [4.174, 8.349, -1.476], [4.174, 4.174, -1.476], [0.0, 2.087, 0.0], [0.0, 6.262, 0.0], [4.174, 2.087, 0.0], [4.174, 6.262, 0.0], [2.087, 6.262, 1.476], [2.087, 2.087, 1.476], [6.262, 6.262, 1.476], [6.262, 2.087, 1.476], [2.087, 0.0, 2.952], [2.087, 4.174, 2.952], [6.262, 0.0, 2.952], [6.262, 4.174, 2.952], [4.174, 4.174, 4.428], [4.174, 8.349, 4.428], [0.0, 4.174, 4.428], [0.0, 0.0, 4.428], [4.189, 6.263, 5.906], [4.187, 2.081, 5.92], [-0.02, 6.266, 5.899], [-0.012, 2.083, 5.911], [6.267, 2.082, 7.416], [6.262, 6.274, 7.403], [2.081, 2.078, 7.367], [2.079, 6.271, 7.333], [2.077, 4.194, 8.789], [2.066, 8.325, 8.828], [6.289, 4.187, 8.894], [6.271, 8.341, 8.928], [4.157, 4.215, 10.281], [4.139, 0.032, 10.338], [0.042, 4.144, 10.351], [0.026, 8.286, 10.398], [3.81, 2.161, 11.734], [3.843, 6.268, 11.804], [0.285, 2.061, 11.81], [0.296, 6.178, 11.906], [2.058, 2.445, 13.442], [2.123, 6.166, 13.548], [2.143, 0.123, 13.776], [4.82, 4.869, 13.767], [4.88, 7.648, 13.828], [4.863, 2.102, 13.87], [7.644, 4.899, 13.916], [7.65, 7.666, 13.972], [7.559, 2.122, 13.958], [0.825, 3.583, 15.89], [3.322, 4.918, 16.068], [0.798, 0.794, 15.975], [6.102, 3.523, 16.011], [6.118, 6.281, 16.029], [0.733, 6.336, 16.088], [6.121, 0.722, 16.045], [3.322, 7.679, 16.154], [3.349, 2.143, 16.176], [2.203, 3.52, 18.484], [2.223, 6.311, 18.506], [2.209, 0.744, 18.539], [7.834, 2.145, 18.111], [7.793, 4.901, 18.159], [7.805, 7.718, 18.202], [5.024, 2.122, 18.315], [4.994, 4.909, 18.264], [5.004, 7.687, 18.308], [6.443, 3.532, 20.449], [6.457, 6.309, 20.537], [6.412, 0.765, 20.46], [3.651, 2.137, 20.649], [3.666, 4.927, 20.604], [3.642, 7.694, 20.657], [0.766, 2.169, 20.626], [0.784, 4.956, 20.639], [0.775, 7.721, 20.706]]}, "structure_relaxed_in_r2scan": {"lattice_angstrom": [[8.349, 0.0, 0.0], [0.0, 8.349, 0.0], [3.596, -2.084, 38.52]], "species": ["Nb", "Nb", "Nb", "Au", "Au", "Au", "Au", "Au", "Au", "P", "Au", "Au", "Nb", "Au", "Nb", "P", "Nb", "Au", "Au", "P", "P", "In", "In", "In", "In", "P", "P", "P", "P", "In", "In", "In", "In", "P", "P", "P", "P", "In", "In", "In", "In", "P", "P", "P", "P", "In", "In", "In", "In", "P", "P", "P", "P", "In", "In", "In", "In", "P", "P", "P", "P", "In", "In", "In", "In", "P", "P", "P", "P", "In", "In", "In", "In", "P", "P", "P", "P", "In", "In", "In", "In", "P", "P", "P", "P", "Nb", "Nb", "P", "Au", "Au", "Au", "Au", "Au", "Au", "Au", "Au", "Au", "Nb", "Nb", "Au", "Nb", "Au", "Au", "Nb", "Nb", "Nb", "Au", "Au", "Au", "Au", "Au", "Au", "Nb", "Nb", "Nb", "Au", "Au", "Au", "Au", "Au", "Au"], "cartesian_positions_angstrom": [[1.826, 1.466, -15.649], [1.926, 7.02, -15.661], [1.905, 4.282, -15.645], [4.395, 2.85, -15.612], [4.509, 5.656, -15.58], [7.74, 5.69, -15.508], [7.604, 2.832, -15.409], [4.592, 0.072, -15.431], [7.582, 8.481, -15.315], [6.245, 4.468, -13.753], [2.589, 2.901, -13.312], [2.335, 8.409, -13.264], [6.751, 6.847, -13.261], [1.398, 5.65, -13.141], [5.644, 1.958, -13.277], [4.682, 8.053, -12.781], [4.165, 5.466, -12.695], [8.196, 3.353, -12.6], [8.263, 0.776, -12.055], [-0.014, 6.793, -11.433], [4.274, 3.195, -11.547], [2.028, 2.131, -10.465], [5.878, 6.181, -10.375], [2.515, 6.226, -10.359], [6.42, 2.09, -10.319], [2.17, 0.026, -8.922], [6.206, 8.315, -8.88], [2.024, 4.168, -8.853], [6.313, 4.166, -8.817], [4.15, 4.133, -7.418], [4.171, 8.386, -7.34], [0.015, 4.198, -7.313], [0.026, 8.327, -7.479], [4.173, 6.243, -5.921], [4.175, 2.105, -5.872], [0.004, 6.304, -5.896], [0.001, 2.05, -5.92], [6.262, 2.087, -4.428], [6.262, 6.262, -4.428], [2.087, 2.087, -4.428], [2.087, 6.262, -4.428], [6.262, 4.174, -2.952], [6.262, 0.0, -2.952], [2.087, 4.174, -2.952], [2.087, 0.0, -2.952], [0.0, 8.349, -1.476], [0.0, 4.174, -1.476], [4.174, 8.349, -1.476], [4.174, 4.174, -1.476], [0.0, 2.087, 0.0], [0.0, 6.262, 0.0], [4.174, 2.087, 0.0], [4.174, 6.262, 0.0], [2.087, 6.262, 1.476], [2.087, 2.087, 1.476], [6.262, 6.262, 1.476], [6.262, 2.087, 1.476], [2.087, 0.0, 2.952], [2.087, 4.174, 2.952], [6.262, 0.0, 2.952], [6.262, 4.174, 2.952], [4.174, 4.174, 4.428], [4.174, 8.349, 4.428], [0.0, 4.174, 4.428], [0.0, 0.0, 4.428], [4.185, 6.262, 5.902], [4.182, 2.078, 5.923], [-0.027, 6.264, 5.895], [-0.02, 2.082, 5.919], [6.256, 2.059, 7.429], [6.256, 6.266, 7.4], [2.078, 2.056, 7.376], [2.074, 6.261, 7.326], [2.083, 4.183, 8.78], [2.045, 8.302, 8.842], [6.274, 4.18, 8.887], [6.247, 8.316, 8.946], [4.145, 4.25, 10.289], [4.107, -0.004, 10.357], [0.047, 4.132, 10.317], [0.006, 8.235, 10.412], [3.793, 2.156, 11.713], [3.854, 6.262, 11.909], [0.268, 2.036, 11.782], [0.236, 6.123, 11.952], [2.039, 2.3, 13.419], [2.056, 5.973, 13.576], [2.07, -0.015, 13.96], [4.788, 4.89, 13.846], [4.908, 7.673, 13.847], [4.832, 2.115, 13.855], [7.55, 4.978, 13.956], [7.636, 7.745, 14.078], [7.526, 2.192, 13.926], [0.949, 3.705, 15.723], [3.386, 4.956, 16.189], [0.807, 0.911, 15.987], [6.122, 3.538, 16.036], [6.106, 6.303, 16.077], [0.755, 6.429, 16.131], [6.121, 0.821, 16.074], [3.355, 7.722, 16.142], [3.392, 2.175, 16.223], [2.183, 3.551, 18.525], [2.256, 6.326, 18.528], [2.214, 0.744, 18.534], [7.865, 2.197, 18.076], [7.85, 4.932, 18.116], [7.8, 7.765, 18.178], [5.033, 2.164, 18.381], [5.05, 4.945, 18.36], [4.987, 7.728, 18.334], [6.523, 3.545, 20.478], [6.508, 6.346, 20.535], [6.459, 0.78, 20.463], [3.623, 2.144, 20.696], [3.673, 4.949, 20.681], [3.641, 7.709, 20.706], [0.766, 2.157, 20.592], [0.796, 4.946, 20.626], [0.792, 7.715, 20.644]]}}, {"contact_face": "(11-20)", "contact_strains_percent": [-1.9, -3.7], "area_angstrom2": 104.6, "formula": "Au57In48Nb30P52", "electron_barrier_eV": 0.27, "hole_barrier_eV": 1.07, "interface_energy_J_per_m2": 0.96, "k_mesh": [4, 2, 1], "largest_force_eV_per_angstrom": 0.115, "relaxation_settled": true, "thickest_mixed_layer_angstrom": 2.8, "contact_atoms": 87, "contact_atoms_over_3.6_angstrom_from_the_semiconductors": 49, "structure_from_the_learned_potential": {"lattice_angstrom": [[-8.349, 0.0, 0.0], [-4.174, -12.523, 0.0], [-5.29, -3.839, 39.059]], "species": ["Nb", "Nb", "Nb", "Nb", "Au", "Au", "Nb", "Au", "Au", "Au", "Au", "Au", "Au", "Au", "Au", "Au", "Au", "Au", "Nb", "Nb", "Au", "Au", "Nb", "Nb", "P", "Nb", "Au", "Au", "Au", "P", "P", "P", "P", "P", "In", "In", "In", "In", "In", "In", "P", "P", "P", "P", "P", "P", "In", "In", "In", "In", "In", "In", "P", "P", "P", "P", "P", "P", "In", "In", "In", "In", "In", "In", "P", "P", "P", "P", "P", "P", "In", "In", "In", "In", "In", "In", "P", "P", "P", "P", "P", "P", "In", "In", "In", "In", "In", "In", "P", "P", "P", "P", "P", "P", "In", "In", "In", "In", "In", "In", "P", "P", "P", "P", "P", "P", "In", "In", "In", "In", "In", "In", "P", "P", "P", "P", "P", "P", "In", "In", "In", "In", "In", "In", "Au", "P", "P", "Au", "Au", "P", "Au", "Au", "Au", "Nb", "Au", "Nb", "Nb", "Au", "Au", "Nb", "Nb", "P", "Nb", "Au", "Au", "Au", "Nb", "Au", "Au", "Au", "Au", "Au", "Nb", "Au", "Au", "Nb", "Nb", "Nb", "Nb", "Nb", "Nb", "Nb", "Au", "Au", "Au", "Au", "Au", "Au", "Au", "Au", "Au", "Au", "Nb", "Nb", "Nb", "Nb", "Nb", "Au", "Au", "Au", "Au", "Au", "Au", "Au", "Au", "Au", "Au"], "cartesian_positions_angstrom": [[-8.46, -10.615, -16.14], [-2.611, -3.17, -16.222], [-3.355, -0.61, -16.148], [-1.962, -5.733, -16.248], [-4.808, -5.18, -16.163], [-8.678, -0.968, -16.093], [-9.437, -8.18, -16.102], [-5.588, -11.044, -16.107], [-7.953, -3.48, -16.08], [-3.917, -7.792, -16.15], [-11.327, -10.497, -16.107], [-6.523, -8.535, -16.025], [-7.463, -6.07, -15.952], [-5.373, -2.504, -15.768], [-5.845, -0.039, -14.727], [-9.666, -4.441, -13.901], [-2.067, -1.741, -13.843], [-6.973, -11.568, -13.798], [-4.668, -9.43, -13.921], [-5.549, -6.75, -13.873], [-2.536, -7.109, -13.765], [-10.122, -9.842, -13.72], [-4.164, -12.091, -13.633], [-4.101, -4.258, -13.562], [-6.64, -4.592, -13.56], [-6.423, -2.262, -13.172], [-7.466, -8.794, -13.419], [-8.196, -6.26, -12.342], [-4.712, -0.041, -12.066], [-8.54, -1.548, -12.106], [-4.128, -2.346, -12.047], [-4.102, -6.149, -11.919], [-4.122, -10.426, -11.778], [-8.334, -10.274, -11.642], [-10.172, -6.301, -10.557], [-6.294, -6.358, -10.461], [-2.062, -2.087, -10.337], [-6.404, -2.093, -10.3], [-6.199, -10.431, -10.24], [-10.458, -10.388, -10.185], [-2.06, -4.237, -8.971], [-6.274, -4.244, -8.933], [-2.116, -0.031, -8.825], [-6.22, -8.316, -8.825], [-10.42, -8.238, -8.847], [-6.309, -0.026, -8.798], [-8.333, -8.333, -7.382], [-8.352, -4.202, -7.422], [-4.141, -8.293, -7.362], [-4.159, -4.185, -7.467], [-4.202, -0.02, -7.346], [-0.04, -0.02, -7.324], [-8.348, -6.258, -5.902], [-8.35, -2.129, -5.906], [-4.169, -6.219, -5.903], [-4.173, -2.126, -5.922], [-8.35, -10.432, -5.914], [-4.174, -10.416, -5.914], [-6.262, -10.436, -4.428], [-6.262, -6.262, -4.428], [-10.436, -10.436, -4.428], [-2.087, -6.262, -4.428], [-2.087, -2.087, -4.428], [-6.262, -2.087, -4.428], [-6.262, -8.349, -2.952], [-6.262, -4.174, -2.952], [-10.436, -8.349, -2.952], [-2.087, -4.174, -2.952], [-6.262, -12.524, -2.952], [-10.436, -12.524, -2.952], [0.0, 0.0, -1.476], [-4.174, -8.349, -1.476], [-4.174, 0.0, -1.476], [-8.349, -8.349, -1.476], [-8.349, -4.174, -1.476], [-4.174, -4.174, -1.476], [-4.174, -10.436, 0.0], [-4.174, -6.262, 0.0], [-8.349, -10.436, 0.0], [-8.349, -6.262, 0.0], [-8.349, -2.087, 0.0], [-4.174, -2.087, 0.0], [-6.262, -2.087, 1.476], [-10.436, -10.436, 1.476], [-2.087, -2.087, 1.476], [-6.262, -10.436, 1.476], [-6.262, -6.262, 1.476], [-2.087, -6.262, 1.476], [-10.436, -12.524, 2.952], [-10.436, -8.349, 2.952], [-6.262, -12.524, 2.952], [-6.262, -8.349, 2.952], [-6.262, -4.174, 2.952], [-2.087, -4.174, 2.952], [-4.174, -4.174, 4.428], [-4.174, 0.0, 4.428], [-8.349, -4.174, 4.428], [0.0, 0.0, 4.428], [-4.174, -8.349, 4.428], [-8.349, -8.349, 4.428], [-4.21, -2.09, 5.913], [-8.353, -10.432, 5.912], [-8.381, -2.09, 5.944], [-4.184, -10.436, 5.921], [-4.128, -6.262, 5.9], [-8.32, -6.267, 5.876], [-2.028, -6.144, 7.349], [-2.149, -2.136, 7.406], [-6.237, -6.242, 7.326], [-6.28, -2.062, 7.422], [-10.44, -10.41, 7.386], [-6.278, -10.457, 7.395], [-6.156, -8.325, 8.806], [-2.193, -0.033, 8.864], [-6.272, -4.198, 8.838], [-10.383, -8.273, 8.864], [-10.476, -12.473, 8.917], [-2.115, -4.199, 8.966], [-0.117, 0.006, 10.345], [-8.139, -7.9, 10.328], [-4.26, -4.784, 10.366], [-8.33, -4.056, 10.421], [-4.198, 0.016, 10.477], [-4.27, -7.84, 10.495], [-10.367, -9.567, 10.895], [-4.106, -2.474, 11.758], [-5.324, -10.583, 11.943], [-7.986, -1.909, 12.16], [-7.772, -6.046, 12.236], [-10.488, -11.105, 12.711], [-6.591, -8.648, 12.728], [-6.074, -3.804, 12.559], [-7.447, -11.392, 12.992], [-5.04, -6.378, 12.99], [-9.221, -8.242, 13.315], [-5.368, -0.831, 13.131], [-3.639, -9.125, 13.262], [-2.303, -1.537, 13.312], [-9.001, -3.983, 13.6], [-12.636, -12.126, 13.461], [-3.365, -4.253, 13.543], [-2.785, -6.684, 13.798], [-9.561, -10.659, 14.996], [-6.73, -5.523, 15.079], [-5.426, -8.083, 15.317], [-5.183, -3.018, 15.318], [-3.935, -0.476, 15.372], [-3.952, -10.64, 15.708], [-6.707, -0.641, 15.608], [-6.75, -10.618, 15.682], [-9.424, -5.697, 15.919], [-1.194, -0.623, 15.862], [-10.999, -8.204, 15.737], [-8.16, -8.237, 15.866], [-7.962, -3.138, 16.071], [-2.384, -3.118, 15.868], [-4.033, -5.642, 15.873], [-1.275, -2.025, 18.306], [-6.27, -11.939, 18.263], [-8.853, -4.522, 18.405], [-7.99, -6.956, 18.322], [-7.124, -9.452, 18.272], [-4.026, -1.594, 17.946], [-9.078, -11.618, 17.673], [-3.347, -4.118, 18.35], [-2.525, -6.642, 18.206], [-9.962, -9.164, 18.099], [-6.657, -2.313, 18.325], [-11.725, -12.344, 18.214], [-6.006, -4.874, 17.968], [-5.159, -7.368, 18.035], [-4.258, -9.835, 18.289], [-5.933, -0.735, 20.619], [-10.958, -10.747, 20.639], [-5.115, -3.258, 20.528], [-4.269, -5.771, 20.518], [-3.38, -8.254, 20.562], [-0.48, -0.314, 20.604], [-5.54, -10.356, 20.644], [-8.062, -2.847, 20.628], [-7.101, -5.315, 20.59], [-6.25, -7.818, 20.573], [-3.043, -1.177, 20.525], [-8.131, -11.22, 20.383], [-2.341, -3.706, 20.967], [-9.727, -6.161, 20.684], [-8.835, -8.667, 20.527]]}, "structure_relaxed_in_r2scan": {"lattice_angstrom": [[-8.349, 0.0, 0.0], [-4.174, -12.523, 0.0], [-5.589, -3.852, 38.88]], "species": ["Nb", "Nb", "Nb", "Nb", "Au", "Au", "Nb", "Au", "Au", "Au", "Au", "Au", "Au", "Au", "Au", "Au", "Au", "Au", "Nb", "Nb", "Au", "Au", "Nb", "Nb", "P", "Nb", "Au", "Au", "Au", "P", "P", "P", "P", "P", "In", "In", "In", "In", "In", "In", "P", "P", "P", "P", "P", "P", "In", "In", "In", "In", "In", "In", "P", "P", "P", "P", "P", "P", "In", "In", "In", "In", "In", "In", "P", "P", "P", "P", "P", "P", "In", "In", "In", "In", "In", "In", "P", "P", "P", "P", "P", "P", "In", "In", "In", "In", "In", "In", "P", "P", "P", "P", "P", "P", "In", "In", "In", "In", "In", "In", "P", "P", "P", "P", "P", "P", "In", "In", "In", "In", "In", "In", "P", "P", "P", "P", "P", "P", "In", "In", "In", "In", "In", "In", "Au", "P", "P", "Au", "Au", "P", "Au", "Au", "Au", "Nb", "Au", "Nb", "Nb", "Au", "Au", "Nb", "Nb", "P", "Nb", "Au", "Au", "Au", "Nb", "Au", "Au", "Au", "Au", "Au", "Nb", "Au", "Au", "Nb", "Nb", "Nb", "Nb", "Nb", "Nb", "Nb", "Au", "Au", "Au", "Au", "Au", "Au", "Au", "Au", "Au", "Au", "Nb", "Nb", "Nb", "Nb", "Nb", "Au", "Au", "Au", "Au", "Au", "Au", "Au", "Au", "Au", "Au"], "cartesian_positions_angstrom": [[-8.345, -10.679, -15.852], [-2.497, -3.179, -16.06], [-3.31, -0.668, -15.918], [-1.696, -5.711, -16.102], [-4.535, -5.241, -16.044], [-8.76, -1.134, -15.813], [-9.213, -8.167, -15.926], [-5.411, -11.124, -15.858], [-7.906, -3.61, -15.832], [-3.738, -7.748, -15.987], [-11.209, -10.269, -15.912], [-6.323, -8.609, -15.867], [-7.164, -6.121, -15.986], [-5.295, -2.715, -15.908], [-6.167, -0.25, -15.666], [-9.762, -4.352, -13.674], [-2.091, -1.722, -13.558], [-6.638, -11.497, -13.476], [-4.508, -9.367, -13.747], [-5.531, -6.721, -13.748], [-2.468, -7.022, -13.603], [-10.012, -9.74, -13.513], [-3.813, -11.983, -13.575], [-4.232, -4.027, -13.477], [-6.773, -4.593, -13.581], [-6.699, -2.171, -13.487], [-7.376, -8.773, -13.322], [-8.236, -6.29, -12.375], [-5.057, 0.089, -13.089], [-8.465, -1.366, -11.925], [-4.487, -2.069, -12.034], [-4.06, -5.944, -11.902], [-4.106, -10.407, -11.585], [-8.298, -10.486, -11.792], [-10.161, -6.288, -10.516], [-6.322, -6.421, -10.51], [-2.201, -2.04, -10.474], [-6.475, -2.125, -10.336], [-6.219, -10.473, -10.18], [-10.369, -10.42, -10.165], [-2.101, -4.169, -9.019], [-6.327, -4.282, -8.984], [-2.169, -0.079, -8.813], [-6.257, -8.329, -8.817], [-10.398, -8.256, -8.838], [-6.274, -0.059, -8.82], [-8.344, -8.315, -7.345], [-8.394, -4.171, -7.455], [-4.147, -8.32, -7.374], [-4.198, -4.191, -7.509], [-4.218, -0.046, -7.315], [-0.035, -0.026, -7.379], [-8.355, -6.22, -5.901], [-8.351, -2.116, -5.916], [-4.174, -6.226, -5.924], [-4.182, -2.159, -5.91], [-8.353, -10.434, -5.903], [-4.178, -10.438, -5.92], [-6.262, -10.436, -4.428], [-6.262, -6.262, -4.428], [-10.436, -10.436, -4.428], [-2.087, -6.262, -4.428], [-2.087, -2.087, -4.428], [-6.262, -2.087, -4.428], [-6.262, -8.349, -2.952], [-6.262, -4.174, -2.952], [-10.436, -8.349, -2.952], [-2.087, -4.174, -2.952], [-6.262, -12.524, -2.952], [-10.436, -12.524, -2.952], [0.0, 0.0, -1.476], [-4.174, -8.349, -1.476], [-4.174, 0.0, -1.476], [-8.349, -8.349, -1.476], [-8.349, -4.174, -1.476], [-4.174, -4.174, -1.476], [-4.174, -10.436, 0.0], [-4.174, -6.262, 0.0], [-8.349, -10.436, 0.0], [-8.349, -6.262, 0.0], [-8.349, -2.087, 0.0], [-4.174, -2.087, 0.0], [-6.262, -2.087, 1.476], [-10.436, -10.436, 1.476], [-2.087, -2.087, 1.476], [-6.262, -10.436, 1.476], [-6.262, -6.262, 1.476], [-2.087, -6.262, 1.476], [-10.436, -12.524, 2.952], [-10.436, -8.349, 2.952], [-6.262, -12.524, 2.952], [-6.262, -8.349, 2.952], [-6.262, -4.174, 2.952], [-2.087, -4.174, 2.952], [-4.174, -4.174, 4.428], [-4.174, 0.0, 4.428], [-8.349, -4.174, 4.428], [0.0, 0.0, 4.428], [-4.174, -8.349, 4.428], [-8.349, -8.349, 4.428], [-4.216, -2.09, 5.904], [-8.352, -10.425, 5.896], [-8.399, -2.091, 5.942], [-4.204, -10.432, 5.917], [-4.128, -6.26, 5.91], [-8.31, -6.264, 5.884], [-2.014, -6.145, 7.367], [-2.168, -2.143, 7.43], [-6.234, -6.216, 7.365], [-6.288, -2.072, 7.416], [-10.442, -10.396, 7.36], [-6.294, -10.432, 7.41], [-6.164, -8.307, 8.847], [-2.266, -0.016, 8.862], [-6.286, -4.165, 8.878], [-10.387, -8.286, 8.872], [-10.485, -12.459, 8.877], [-2.133, -4.207, 8.987], [-0.151, -0.038, 10.244], [-8.129, -7.818, 10.384], [-4.273, -4.763, 10.416], [-8.358, -4.104, 10.479], [-4.259, 0.067, 10.516], [-4.217, -7.938, 10.513], [-10.198, -9.67, 10.874], [-4.011, -2.454, 11.825], [-5.159, -10.594, 11.861], [-7.725, -1.849, 12.026], [-7.599, -6.024, 12.316], [-10.301, -11.072, 12.785], [-6.465, -8.7, 12.766], [-5.97, -3.807, 12.7], [-7.229, -11.398, 13.02], [-4.905, -6.393, 13.014], [-9.072, -8.237, 13.208], [-5.237, -0.804, 13.204], [-3.502, -9.117, 13.205], [-2.191, -1.512, 13.363], [-8.849, -3.849, 13.527], [-12.485, -12.16, 13.376], [-3.212, -4.263, 13.499], [-2.548, -6.65, 13.662], [-9.354, -10.601, 15.064], [-6.718, -5.538, 15.114], [-5.295, -8.076, 15.296], [-5.116, -2.981, 15.348], [-3.787, -0.409, 15.478], [-3.785, -10.613, 15.623], [-6.591, -0.609, 15.648], [-6.59, -10.55, 15.728], [-9.461, -5.599, 15.829], [-1.036, -0.58, 15.845], [-10.874, -8.125, 15.645], [-8.021, -8.121, 15.781], [-7.924, -3.111, 16.042], [-2.377, -3.017, 15.845], [-4.024, -5.621, 15.842], [-1.356, -2.056, 18.316], [-6.406, -12.054, 18.228], [-8.907, -4.487, 18.334], [-8.065, -6.977, 18.27], [-7.232, -9.499, 18.226], [-4.16, -1.635, 17.964], [-9.187, -11.647, 17.769], [-3.475, -4.151, 18.28], [-2.571, -6.641, 18.114], [-10.067, -9.178, 18.023], [-6.722, -2.428, 18.393], [-11.826, -12.456, 18.195], [-6.067, -4.956, 17.898], [-5.194, -7.439, 18.033], [-4.366, -9.946, 18.169], [-6.011, -0.773, 20.609], [-11.02, -10.782, 20.537], [-5.145, -3.284, 20.697], [-4.305, -5.778, 20.603], [-3.461, -8.279, 20.446], [-0.574, -0.325, 20.613], [-5.632, -10.365, 20.524], [-8.1, -2.844, 20.694], [-7.153, -5.31, 20.537], [-6.322, -7.813, 20.555], [-3.123, -1.207, 20.536], [-8.2, -11.256, 20.392], [-2.294, -3.709, 20.726], [-9.742, -6.197, 20.541], [-8.898, -8.709, 20.46]]}}], "notes_on_the_results": {"notes": ["in cell 3 the two interfaces together are rich in the semiconductor's anions, as the search could choose among a face's endings and add atoms; a real contact with fewer to draw on could have another barrier", "in 2 of its 4 cells the two crystals have mixed, so the interface isn't abrupt: the barrier there is that of the mixed layer found, and not of the contact's own crystal and face, and the interface energy includes the heat of that reaction, as far as this thin cell and short search let it go", "the search could add or remove atoms at the chemical potentials given, as if from a reservoir, and the interface energy includes what that gained; had the two crystals been their only source, with pure elements left over, the same cells would give 1.10 J/m², or less if those elements reacted in turn"]}, "run_times": ["structure search with the learned potential PET-MAD, 4 runs (121 to 187 atoms): 640 to 1,503 s each on 16 vCPUs (AMD EPYC).", "r²SCAN relaxation in our DFT code, 4 runs (121 to 187 atoms): 166 to 825 s each on 16 vCPUs (AMD EPYC, Intel Xeon).", "r²SCAN single point in our DFT code (185 atoms): 401 s on 60 vCPUs (AMD EPYC).", "r²SCAN single point in our DFT code, 2 runs (152 to 187 atoms): 130 to 190 s each on 60 vCPUs (AMD EPYC, Intel Xeon).", "r²SCAN single point in our DFT code (121 atoms): 343 s on 16 vCPUs (Intel Xeon)."]}